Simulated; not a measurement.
{"step": "SiO* → O* + Si*", "face": "Ru(10-15)", "about": "Part of a network of reactions for the thermal atomic layer deposition of Ru on itself. The slab was cut from the crystal at rev-vdW-DF2's lattice (a = 2.711, c = 4.276 Å), and is 7.2 Å thick, with its lowest 50% of atoms held. It has narrow (0001) terraces, between steps of both close-packed sorts. In rev-vdW-DF2's tests of this slab with Cl, CO and an adatom, a finer k-mesh than the energies' moved an energy of adsorption by up to 0.01 eV (0.6%), a wider cell (where the site was the same) by 0.01 eV (0.6%), and more held layers by 0.13 eV (7.0%), where the percentages are of those energies' mean size.", "method": "Plane-wave PAW DFT in our DFT code. rev-vdW-DF2 made the structures and vibrations, from starts that learned potentials proposed, and r²SCAN+rVV10, optB88-vdW and RPBE are single points on those structures. optB88-vdW is close kin to rev-vdW-DF2, so their agreement shows little, and RPBE has no dispersion, so it binds large fragments too weakly. A star marks what is adsorbed. Each fragment is alone in its cell on a clean face, where a film that grows is crowded and rough. Energies are electronic, with no zero-point energy unless they say so. The slab is Ru80, with its lowest 40 atoms held, in a cell of 1.35 nm² by 22.5 Å, with a dipole correction. Its k-mesh is 2×2 shifted for structures and 3×3 for energies, which are extrapolated from a Gaussian smearing of 0.2 eV. Each energy had a search for lower electronic states. rev-vdW-DF2's also tested for a magnet, and the other methods have spin only where it found one. Wavenumbers are with the slab held still, so by the reduced mass the stretch of a bond to one of its atoms is too low, by up to about half where that atom is much the lighter. Reactants and products are each at their lowest found, and apart, from runs that aren't among those timed here. Free molecules and solids were relaxed in rev-vdW-DF2 too, in cells and meshes of their own, and each method has one cutoff for them and the slab. Atoms count as bonded within 1.22 times the sum of their covalent radii plus 0.1 Å, and hollows of different stacking aren't told apart.", "search": "The learned potential PET-MAD began 18 scans and 40 guesses with the bonds half made, and refined the lowest, which it also tried at 24 other places. Another learned potential climbed from 32 copies of the lowest tops. DFT tried 4 of the lowest paths, and a lower one may exist. Moves between sites and conformers are taken to be faster than the step. One calculator jumped between all these structures, which is the likely cause of any warning on its trajectory's energy.", "known_errors": ["Against 15 barriers of small molecules on Ru, Rh, Ir and NiAl, derived from measurements (three are those of functionals that match molecular beams, one of them RPBE), the mean absolute error was 0.41 eV (46% of the mean size) in rev-vdW-DF2, 0.50 (55%) in r²SCAN+rVV10, 0.35 (39%) in optB88-vdW and 0.16 (18%) in RPBE. On average rev-vdW-DF2 put the 7 from the gas 0.56 eV (77%) too low, the 5 splittings on the surface 0.29 eV (31%) too low and the 3 recombinations 0.28 eV (22%) too high. In rev-vdW-DF2, 29 differences between them of over 0.2 eV (0.87 on average) were 58% off, and 86% had the right sign. So rev-vdW-DF2 missed our pass mark (0.2 eV and 25%, with differences under 50% off and 85% right in sign). RPBE met it. Trends between faces are barely tested. No measured case had a halogen, a precursor or a large ligand, or was on Mo or a silicide.", "No measured case had B, Si, P, a bare cluster or a C–C scission, and the error in an energy of formation grows with each atom.", "A random 162 steps were searched again on PET-MAD alone, about three times as hard and from another seed. In rev-vdW-DF2 its top was over 0.1 eV lower (about 14% of a typical barrier) in 24, and that much higher in 11. Only 10 of the lower ones were converged saddles that lead to the products, and those were at most 0.5 eV lower.", "As a test of the program alone, VASP made r²SCAN+rVV10 single points on the same structures for 1099 steps of smaller fragments without spin. Its barriers differed from our DFT code's by a mean 0.004 eV (0.6% of their mean size), and by at most 0.03."], "outcome": "The top is a saddle that was converged on DFT's forces, with a negative curvature along its mode. DFT relaxations from its two sides gave the structures before and after it. Those could stop at 0.05 eV/Å, so either may be a shelf and no true minimum.", "top_above_the_reactants_eV": {"rev-vdW-DF2": 1.08, "r²SCAN+rVV10": 1.25, "optB88-vdW": 1.1, "RPBE": 1.13, "range": "0.17 eV, 15% of their mean size (0.17 eV without RPBE)"}, "top_above_the_free_molecule_eV": {"rev-vdW-DF2": -3.1, "r²SCAN+rVV10": -3.57, "optB88-vdW": -2.91, "RPBE": -2.37, "range": "1.20 eV, 40% of their mean size (0.66 eV without RPBE)", "signs": "agree"}, "reaction_energy_eV": {"rev-vdW-DF2": -0.22, "r²SCAN+rVV10": -0.21, "optB88-vdW": -0.18, "RPBE": -0.27, "range": "0.09 eV, 41% of their mean size (0.04 eV without RPBE)", "signs": "agree"}, "rates": {"about": "By transition-state theory, at kT/h over the highest in free energy of the top and the two sides, with no tunnelling, diffusion or count of equivalent paths. Where two fragments meet, a constant is per site, and is to be multiplied by both coverages. The adsorbate's atoms vibrate harmonically on a rigid slab, with imaginary modes and those under 50 cm⁻¹ raised to that, which understates the entropy of what is loosely bound.", "°C": [200, 300, 400], "forward": {"rev-vdW-DF2_zero_point_change_to_the_top_eV": -0.03, "rev-vdW-DF2_prefactor_over_the_top_at_300_°C_per_s": "5.5e+12", "log10_rate_constant_per_s": {"rev-vdW-DF2": [1.5, 3.5, 4.9], "r²SCAN+rVV10": [-0.3, 2.0, 3.6], "optB88-vdW": [1.3, 3.3, 4.7], "RPBE": [1.0, 3.0, 4.5], "range": [1.8, 1.5, 1.3], "range_without_RPBE": [1.8, 1.5, 1.3]}}, "backward": {"rev-vdW-DF2_zero_point_change_to_the_top_eV": -0.02, "rev-vdW-DF2_prefactor_over_the_top_at_300_°C_per_s": "6.0e+12", "log10_rate_constant_per_s": {"rev-vdW-DF2": [-0.8, 1.6, 3.2], "r²SCAN+rVV10": [-2.6, 0.1, 2.0], "optB88-vdW": [-0.7, 1.7, 3.4], "RPBE": [-2.0, 0.6, 2.5], "range": [1.9, 1.6, 1.4], "range_without_RPBE": [1.9, 1.6, 1.4]}}, "from_the_gas": {"about": "Of an ideal gas that is trapped at every collision, and then either leaves or takes this step, on 15 sites a nm².", "collisions_per_site_and_s_at_10_Pa": [12000.0, 11000.0, 10000.0], "log10_chance_per_collision": {"rev-vdW-DF2": [0.0, 0.0, 0.0], "r²SCAN+rVV10": [0.0, 0.0, 0.0], "optB88-vdW": [0.0, 0.0, 0.0], "RPBE": [0.0, 0.0, 0.0], "range": [0.0, 0.0, 0.0], "range_without_RPBE": [0.0, 0.0, 0.0]}}}, "in_rev-vdW-DF2": {"apart": {"SiO*": "O to 2 Ru; Si to 5 Ru", "O*": "O to 2 Ru", "Si*": "Si to 5 Ru"}, "along_the_path": {"before": {"eV_against_the_top_on_the_structures_mesh": -0.69, "parting_O1–Si2_Å": 1.68, "bonded": "O to 2 Ru; Si to 5 Ru"}, "top": {"eV_against_the_top_on_the_structures_mesh": 0.0, "parting_O1–Si2_Å": 2.89, "bonded": "O to 2 Ru; Si to 5 Ru"}, "after": {"eV_against_the_top_on_the_structures_mesh": -0.35, "parting_O1–Si2_Å": 3.46, "bonded": "O to 3 Ru; Si to 5 Ru"}}, "at_the_top": {"bonds_to_the_slab_Å": {"O1–Ru(s)": [1.92, 1.92], "Si2–Ru(s)": [2.39, 2.4, 2.42, 2.93, 2.94]}, "bader_charge_e": -0.42, "bader_charges_e": {"O1": -0.83, "Si2": 0.41}, "work_function_eV": {"clean": 4.87, "with_it": 5.07}, "d_band_centre_of_the_bonded_atoms_when_clean_eV": -1.49, "largest_move_of_a_slab_atom_Å": 0.13, "wavenumbers_cm-1": "55 171 193 303 379 529", "structure_Å": "O1 0.00 0.00 1.35; Si2 -2.76 -0.29 0.54; Ru(s) -0.08 -1.44 0.09; Ru(s) -0.39 1.39 0.09; Ru(s) -1.77 -0.19 -1.66; Ru(s) -3.91 -1.86 -0.86; Ru(s) -4.22 0.98 -0.86"}}, "notes": ["No barrier was sought between the gas and its adsorbed state."], "doubts": ["Some of these results are doubtful; see the notes after them."], "notes_on_the_results": {"doubts": ["On a rigid slab the saddle has no imaginary mode, so its lowest one is left out of the rates."]}, "run_times": ["a search for a fragment's poses with the learned potential PET-MAD (82 atoms): 274 s on 16 vCPUs (Intel Xeon).", "a search for a step's saddles with the learned potential PET-MAD (82 atoms): 998 s on 16 vCPUs (Intel Xeon).", "rev-vdW-DF2 search for a saddle and its ends in our DFT code, with the learned potential PET-MAD choosing the steps, 2 runs (82 atoms): 432 to 1,118 s each on 16 vCPUs (AMD EPYC).", "rev-vdW-DF2 relaxation of a slab in our DFT code (80 atoms): 45 s on 16 vCPUs (AMD EPYC).", "rev-vdW-DF2 single point on a slab in our DFT code, with a search for lower electronic states, 3 runs (80 to 82 atoms): 29 to 542 s each on 16 vCPUs (AMD EPYC).", "r²SCAN+rVV10 single point on a slab in our DFT code, with a search for lower electronic states, 2 runs (80 to 82 atoms): 156 to 197 s each on 16 vCPUs (AMD EPYC).", "optB88-vdW single point on a slab in our DFT code, with a search for lower electronic states, 2 runs (80 to 82 atoms): 54 to 86 s each on 16 vCPUs (AMD EPYC, Intel Xeon).", "RPBE single point on a slab in our DFT code, with a search for lower electronic states, 2 runs (80 to 82 atoms): 37 to 70 s each on 16 vCPUs (AMD EPYC, Intel Xeon).", "searches for saddles and their ends with a learned potential, and not DFT (82 atoms): 20 s on one shared H100.", "rev-vdW-DF2 force constants of an adsorbate by finite differences in our DFT code (82 atoms): 243 s on 16 vCPUs (AMD EPYC)."]}